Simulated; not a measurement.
{"formula": "C11H11NO2", "space_group": "P2_1/m", "property": "refractive index and optical absorption", "method": {"name": "r²SCAN+rVV10 by independent particles, moved to HSE06's gap, without excitons, local fields, phonons or spin–orbit coupling", "program": "dft", "known_error": "In our tests on three crystals of molecules or rare-gas atoms the refractive index was 6 to 9% too high, partly because their relaxed cells are denser than the measured ones."}, "notes": ["Local fields, which are strong in a molecule or a molecular ion, would lower the index most along its bonds, and can halve the birefringence, though they hardly changed a carbonate's.", "The onsets rest on HSE06's gap, which is too narrow in such crystals, and leave out excitons, which lower a real edge and so take back much of that error, or reverse it. In our two tests, that gap lay 0.3 and 0.4 eV above the measured edge of absorption.", "Coordinates of k are in the reciprocal axes of the conventional cell.", "The remaining notes are on the crystal's structure and ground state.", "In a crystal of molecules, the gap in r²SCAN+rVV10 was typically 35 to 45% narrower than by G₀W₀ in our tests."], "structure": {"cell": {"a": 6.313, "b": 6.62, "c": 10.704, "beta": 94.79}, "sites": [["C", "2e", 0.0281, 0.25, 0.0098], ["C", "2e", 0.6009, 0.25, 0.9236], ["C", "2e", 0.6589, 0.25, 0.0518], ["C", "2e", 0.7551, 0.25, 0.8384], ["C", "2e", 0.7947, 0.25, 0.3365], ["C", "2e", 0.8735, 0.25, 0.0965], ["C", "2e", 0.9375, 0.25, 0.2308], ["C", "2e", 0.9615, 0.25, 0.4466], ["C", "2e", 0.969, 0.25, 0.8826], ["C", "4f", 0.3421, 0.5594, 0.6559], ["H", "2e", 0.0887, 0.25, 0.8158], ["H", "2e", 0.1942, 0.25, 0.0442], ["H", "2e", 0.4339, 0.25, 0.8905], ["H", "2e", 0.5361, 0.25, 0.1165], ["H", "2e", 0.7122, 0.25, 0.7383], ["H", "4f", 0.2473, 0.077, 0.663], ["H", "4f", 0.4074, 0.5593, 0.5648], ["H", "4f", 0.474, 0.5605, 0.7281], ["O", "2e", 0.1574, 0.25, 0.4031], ["O", "2e", 0.938, 0.25, 0.5572], ["N", "2e", 0.1369, 0.25, 0.2687]], "relaxed_in": "r²SCAN+rVV10", "starting_structure": "a measured one from the Crystallography Open Database"}, "values": {"refractive_index_at_long_wavelengths": 1.76, "electronic_permittivity": 3.1, "refractive_index_at_589_nm": 1.81, "refractive_index_at_589_nm_by_polarisation": {"along b": 1.53, "at 23° from a": 1.84, "at 28° from c": 2.03}, "birefringence_at_long_wavelengths": 0.421, "birefringence_at_589_nm": 0.496, "abbe_number": 20, "onset_of_direct_absorption_at_1_per_μm_eV": 4.25, "onset_above_band_gap_eV": 0.36, "onset_of_direct_absorption_at_10_per_μm_eV": 4.35, "direct_absorption_at_589_nm_per_μm": 0, "efficiency_of_an_ideal_solar_cell_0.5_μm_thick_by_direct_absorption_percent": 0.0}, "ground_state": {"method": "r²SCAN+rVV10", "program": "dft", "energy_above_hull_meV_per_atom": 237, "magnetic_order": "none"}, "notes_on_the_results": {"notes": ["Every transition is moved up by 0.81 eV, which makes the least direct gap 3.97 eV, as in HSE06. The band gap in HSE06 is 3.90 eV, and without phonons nothing is absorbed between the two.", "The transition across r²SCAN+rVV10's least direct gap, at the zone-boundary point k = (0.5, 0, −0.5), is forbidden or nearly so: its Kane energy 2|p|²/m is under 0.01 eV. The first transition at that point whose mean Kane energy is 1 eV or more lies 0.43 eV higher.", "Some polarisation reaches 1 per μm at 4.01 eV, and at 4.85 eV all of them do, a spread of 0.84 eV. The first polarisation lies at 35° from c and the last along b, 90° apart. In between, the strongest absorption falls back to 1.3 per μm, at 4.22 eV.", "Up to 11 eV, the mean ε₂, smoothed by 0.1 eV, has 6 peaks, of which the lowest in energy and the most prominent are 6.6 at 4.5 eV, 3.3 at 6.3 eV, 1.5 at 7.7 eV and 1.3 at 8.8 eV.", "The remaining notes are on the crystal's structure and ground state.", "Its volume ends 9% smaller and its cell's b ends 6% shorter than in the measured structure from which it began. The calculation leaves out thermal and zero-point expansion."]}, "run_times": {"this_property": ["HSE06 single point with band energies (50 atoms, 12 k-points, bands at 6 k-points): 42 s on 16 vCPUs (Intel Xeon).", "r²SCAN+rVV10 single point with independent-particle optics (50 atoms, 36 k-points, 18-point k-mesh for the optics, 186 bands, k·p interpolation between the k-points): 38 s on 16 vCPUs (Intel Xeon).", "r²SCAN+rVV10 single point with independent-particle optics (50 atoms, 36 k-points, 1 k-point for the optics, 68 empty bands): 25 s on 16 vCPUs (Intel Xeon).", "Together these used 28 vCPU-minutes."]}}